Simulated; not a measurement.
{"formula": "Pt3Au2Ga8", "space_group": "Cmmm", "property": "relaxed structure and formation energy", "method": {"name": "r²SCAN", "program": "dft", "known_error": "On alloys and other crystals with few anions or none in our tests, it missed measured formation enthalpies by 0.05 eV per atom and volumes by 1.5% on average. Its competing phases and elements may have used any of our builds. Put on one zero, their energies agreed within 0.13 meV per atom in nine of ten, but about one magnetic run in fifty ended in another state."}, "notes": ["A learned potential took the relaxation's first steps, and DFT finished it. No distortion of lower symmetry was looked for, except any that an order of spins or orbitals brings, so the crystal may be unstable against one.", "The values with spin–orbit coupling rest on a further run, with no atom moved. All the others leave it out.", "The hull is built from a list of measured and predicted phases of these elements, in the same method. Most of those were relaxed by a learned potential and then loosely by DFT, which in a few left the potential's cell as it was.", "In our tests the cohesive energies of 22 transition metals missed by 0.4 eV per atom on average, and a compound carries its elements' errors in proportion.", "The states at the Fermi level are averaged over about 0.1 eV.", "A label such as Pt1 counts that element's sites, in the structure's order.", "The formation energy is relative to fcc Pt, fcc Au and α-Ga.", "Our list of phases has no other structure of this formula, so none was compared."], "values": {"formation_energy_eV_per_atom": -0.399, "energy_above_hull_meV_per_atom": 105, "cohesive_energy_eV_per_atom": 3.98, "band_gap_eV": 0.0, "states_at_fermi_level_per_eV_per_atom": 0.3, "unenhanced_sommerfeld_coefficient_mJ_per_K2_per_mol_of_atoms": 0.71, "density_g_per_cm3": 11.28, "volume_Å3_per_atom": 17.41, "magnetic_order": "none", "formation_energy_with_spin_orbit_eV_per_atom": -0.394, "band_gap_with_spin_orbit_eV": 0.0, "states_at_fermi_level_with_spin_orbit_per_eV_per_atom": 0.31, "dimensions_of_bonding": 3, "is_polar": false, "nearest_neighbours_Å": {"Au–Ga": 2.56, "Pt–Ga": 2.59}, "neighbours": {"Pt1": "8 Ga at 2.68 Å and 4 Pt at 3.00 Å", "Pt2": "8 Ga (2 at 2.59, 4 at 2.62 and 2 at 2.68 Å) and 2 Pt at 3.00 Å", "Au": "8 Ga at 2.56 to 2.75 Å [cube]", "Ga1": "2 Au at 2.64 Å, 4 Pt at 2.68 Å and 5 Ga (4 at 3.05 and 1 at 3.16 Å)", "Ga2": "2 Pt at 2.59 Å, 2 Au at 2.65 Å and 6 Ga (1 at 2.86, 4 at 2.98 and 1 at 3.16 Å)", "Ga3": "2 Au at 2.56 and 2.75 Å, 3 Pt (2 at 2.62 and 1 at 2.68 Å) and 6 Ga at 2.98 to 3.14 Å"}, "shortest_distances_of_other_pairs_Å": {"Pt–Au": 3.2}, "lowest_mixture_of_other_formulas": [{"formula": "PtGa2", "space_group": "Fm-3m", "share_of_atoms": 0.692, "formation_energy_eV_per_atom": -0.63, "structure_is_from": "the Materials Project"}, {"formula": "AuGa", "space_group": "Pnma", "share_of_atoms": 0.308, "formation_energy_eV_per_atom": -0.219, "structure_is_from": "the Materials Project"}], "energy_above_that_mixture_meV_per_atom": 105}, "structure": {"cell": {"a": 8.566, "b": 12.447, "c": 4.245}, "sites": [["Pt", "2a", 0, 0, 0], ["Pt", "4h", 0.248, 0, 0.5], ["Au", "4i", 0, 0.2572, 0], ["Ga", "4j", 0, 0.1312, 0.5], ["Ga", "4j", 0, 0.3851, 0.5], ["Ga", "8p", 0.2443, 0.3761, 0]], "relaxed_in": "r²SCAN", "before_relaxation": {"source": "a calculated one from the Alexandria database", "space_group": "P2/m", "cell": {"a": 7.652, "b": 4.29, "c": 7.724, "beta": 111.85}, "sites": [["Pt", "1a", 0, 0, 0], ["Pt", "2n", 0.2488, 0.5, 0.2421], ["Au", "2m", 0.2541, 0, 0.7361], ["Ga", "2m", 0.1366, 0, 0.3751], ["Ga", "2m", 0.3795, 0, 0.1267], ["Ga", "2n", 0.131, 0.5, 0.8663], ["Ga", "2n", 0.3838, 0.5, 0.6106]]}}, "notes_on_the_results": {"notes": ["The crystal's relaxation began in space group P2/m with 13 atoms in the primitive cell, and ended within 0.03 Å of the higher symmetry of space group Cmmm.", "No lower state came from starting with parallel spins."]}, "run_times": {"relaxation_and_ground_state": ["The learned potential PET-MAD, first guess at the structure, which DFT may not use (13 atoms): 12 s on 4 vCPUs (AMD EPYC).", "r²SCAN single point, 2 runs (13 atoms): 27 s (128 k-points, light settings) and 35 s (48 k-points, spin-polarised) on 4 vCPUs (Intel Xeon).", "r²SCAN single point, 2 runs (13 atoms, 128 k-points, spin-polarised, light settings): 14 to 22 s each on 16 vCPUs (Intel Xeon).", "r²SCAN relaxation, 2 runs (13 atoms): 22 s (168 k-points, 7 steps) and 71 s (384 k-points, 6 steps) on 16 vCPUs (Intel Xeon).", "r²SCAN single point with band energies (13 atoms, 224 k-points, bands at 311 k-points): 42 s on 16 vCPUs (Intel Xeon).", "r²SCAN single point with density of states (13 atoms, 80 k-points, 640-point k-mesh for the density of states): 14 s on 16 vCPUs (Intel Xeon).", "r²SCAN+SOC single point with density of states (13 atoms, 80 k-points, 640-point k-mesh for the density of states): 75 s on 16 vCPUs (Intel Xeon).", "Together these used 74 vCPU-minutes."]}}